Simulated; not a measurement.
{"formula": "Ba2Pd2Bi", "space_group": "Immm", "property": "plasma frequency and Fermi velocity", "method": {"name": "r²SCAN+rVV10", "program": "The DFT code and BoltzTraP2 26.3.1", "known_error": "In our tests on 28 metals, its plasma frequencies missed the measured ones by 13% in the median and were mostly too high, most of all in the magnets Fe and FeSn, at 1.7 and 2.6 times the measured."}, "notes": ["BoltzTraP2 interpolated the bands from 250 irreducible k-points. The sums over the Fermi surface are at 300 K, without spin–orbit coupling. The plasma frequency is Drude's, unscreened. All electrons are taken to have one mean free path λ, which isn't calculated. Correlations that make electrons heavier are left out."], "values": {"plasma_frequency_eV": 3.27, "rms_fermi_velocity_1e5_m_per_s": 5.01, "resistivity_times_mean_free_path_1e-16_ohm_m2": 24.7, "lowest_plasma_frequency_eV": 1.52, "highest_plasma_frequency_eV": 4.52, "resistivity_times_mean_free_path_along_best_axis_1e-16_ohm_m2": 13.8, "resistivity_times_mean_free_path_along_worst_axis_1e-16_ohm_m2": 75.9}, "structure": {"cell": {"a": 4.814, "b": 6.175, "c": 9.496}, "sites": [["Ba", "4i", 0, 0, 0.2947], ["Pd", "4g", 0, 0.2765, 0], ["Bi", "2b", 0, 0.5, 0.5]], "relaxed_in": "r²SCAN+rVV10", "starting_structure": "a calculated one from the Alexandria database"}, "ground_state": {"method": "r²SCAN+rVV10", "program": "dft", "energy_above_hull_meV_per_atom": 78, "magnetic_order": "none"}, "notes_on_the_results": {"notes": ["The plasma frequency is 4.52 eV along a, 3.05 along b and 1.52 along c, with a root mean square of 3.27. On their own k-mesh, these sums have 0.46 states per eV and atom at the Fermi level.", "The resistivity times λ is 13.8 × 10⁻¹⁶ Ω m² along a, 28.1 along b and 75.9 along c, with a harmonic mean of 24.7."]}, "run_times": {"this_property": ["r²SCAN+rVV10 single point with band energies (5 atoms, 384 k-points, bands at 102 k-points): 16 s on 4 vCPUs (AMD EPYC).", "r²SCAN+rVV10 single point with band energies, 2 runs (5 atoms, 384 k-points): 12 s (bands at 250 k-points) and 15 s (bands at 320 k-points) on 16 vCPUs (AMD EPYC).", "BoltzTraP2, band interpolation and Boltzmann transport, 2 runs (5 atoms, 3 bands): 4 s (102 irreducible k-points) and 4 s (250 irreducible k-points) on 4 vCPUs (AMD EPYC).", "Together these used 8.8 vCPU-minutes."]}}